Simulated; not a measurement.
{"formula": "KSnVO5", "space_group": "C2/c", "property": "relaxed structure and formation energy", "method": {"name": "r²SCAN", "program": "dft", "known_error": "On oxides and halides in our tests, it missed measured formation enthalpies by 0.07 eV per atom and volumes by 1% on average. Its competing phases and elements may have used any of our builds. Put on one zero, their energies agreed within 0.13 meV per atom in nine of ten, but about one magnetic run in fifty ended in another state."}, "notes": ["A learned potential took the relaxation's first steps, and DFT finished it. No distortion of lower symmetry was looked for, except any that an order of spins or orbitals brings, so the crystal may be unstable against one.", "The values with spin–orbit coupling rest on a further run, with no atom moved. All the others leave it out.", "The hull is built from a list of measured and predicted phases of these elements, in the same method. Most of those were relaxed by a learned potential and then loosely by DFT, which in a few left the potential's cell as it was.", "In our tests the cohesive energies of 22 transition metals missed by 0.4 eV per atom on average, and a compound carries its elements' errors in proportion.", "A label such as O1 counts that element's sites, in the structure's order.", "Our list of phases has no other structure of this formula, so none was compared.", "In a chromate or an alkali metal's vanadate, the gap in r²SCAN can be too wide, as four were by 15 to 23% in our tests."], "values": {"formation_energy_eV_per_atom": -2.257, "energy_above_hull_meV_per_atom": 33, "cohesive_energy_eV_per_atom": 5.13, "band_gap_eV": 2.69, "gap_is_direct": true, "least_direct_gap_eV": 2.69, "density_g_per_cm3": 4.22, "volume_Å3_per_atom": 14.2, "magnetic_order": "none", "formation_energy_with_spin_orbit_eV_per_atom": -2.254, "band_gap_with_spin_orbit_eV": 2.69, "least_direct_gap_with_spin_orbit_eV": 2.69, "dimensions_of_bonding": 3, "is_polar": false, "nearest_neighbours_Å": {"V–O": 1.71, "Sn–O": 1.95, "K–O": 2.53}, "neighbours": {"K": "9 O (7 at 2.53 to 2.80 and 2 at 3.43 Å) and 1 V at 3.35 Å [2 more O at 3.75 Å]", "Sn": "6 O (2 at 1.95, 2 at 2.12 and 2 at 2.15 Å) [SnO₆ octahedron, angles 85 to 95°]", "V": "4 O (2 at 1.71 and 2 at 1.72 Å) [VO₄ tetrahedron]", "O1": "2 Sn at 1.95 Å (141° apart) and 1 K at 2.53 Å", "O2": "1 V at 1.72 Å, 1 Sn at 2.12 Å (V–O–Sn 131°) and 2 K at 2.69 and 2.80 Å", "O3": "1 V at 1.71 Å, 1 Sn at 2.15 Å (V–O–Sn 149°) and 2 K at 2.70 and 3.43 Å"}, "shortest_distances_of_other_pairs_Å": {"Sn–V": 3.5, "K–Sn": 3.62, "Sn–Sn": 3.68}, "lowest_mixture_of_other_formulas": [{"formula": "KVO3", "space_group": "Pbcm", "share_of_atoms": 0.625, "formation_energy_eV_per_atom": -2.543, "structure_is_from": "the Materials Project"}, {"formula": "SnO2", "space_group": "P4_2/mnm", "share_of_atoms": 0.375, "formation_energy_eV_per_atom": -1.869, "structure_is_from": "the Materials Project"}], "energy_above_that_mixture_meV_per_atom": 33}, "structure": {"cell": {"a": 7.108, "b": 9.517, "c": 7.363, "beta": 114.14}, "sites": [["K", "4e", 0, 0.3352, 0.25], ["Sn", "4a", 0, 0, 0], ["V", "4e", 0, 0.6872, 0.25], ["O", "4e", 0, 0.0691, 0.25], ["O", "8f", 0.0907, 0.2047, 0.6169], ["O", "8f", 0.1917, 0.4204, 0.9053]], "relaxed_in": "r²SCAN", "before_relaxation": {"source": "a calculated one from the Alexandria database", "space_group": "C2/c", "cell": {"a": 7.251, "b": 9.674, "c": 7.473, "beta": 114.24}, "sites": [["K", "4e", 0, 0.3348, 0.25], ["Sn", "4a", 0, 0, 0], ["V", "4e", 0, 0.687, 0.25], ["O", "4e", 0, 0.0701, 0.25], ["O", "8f", 0.0895, 0.2044, 0.6156], ["O", "8f", 0.1924, 0.4214, 0.9043]]}}, "notes_on_the_results": {"notes": ["Through its 6 O, Sn shares corners with 2 Sn (Sn–O–Sn 141°) and 4 V. Through its 4 O, V shares corners with 4 Sn. That count leaves out K.", "The formation energy is relative to bcc K, grey Sn, bcc V and O₂ molecules.", "No moments survive from a start with parallel spins.", "The band gap is direct, at the zone-boundary point k = (0, 1, 0). The valence bands are as high at the zone-boundary point k = (0.5, 0.5, 0), to within 0.01 eV. Here k is in the reciprocal axes of the conventional cell."]}, "run_times": {"relaxation_and_ground_state": ["The learned potential PET-OMat, first guess at the structure, which DFT may not use (16 atoms): 6 s on 4 vCPUs (AMD EPYC).", "r²SCAN single point, 2 runs (16 atoms): 10 s (30 k-points) and 22 s (45 k-points, spin-polarised) on 4 vCPUs (Intel Xeon).", "r²SCAN single point (16 atoms, 180 k-points): 6 s on 16 vCPUs (Intel Xeon).", "r²SCAN relaxation (16 atoms, 45 k-points, 6 steps): 17 s on 16 vCPUs (Intel Xeon).", "r²SCAN single point with band energies, 3 runs (16 atoms, 45 k-points): from 6 s (bands at 118 k-points) to 7 s (bands at 50 k-points) on 16 vCPUs (Intel Xeon), summing to 19 s.", "r²SCAN+SOC single point with band energies (16 atoms, 30 k-points, bands at 11 k-points): 11 s on 16 vCPUs (Intel Xeon).", "Together these used 17 vCPU-minutes."]}}